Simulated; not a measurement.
{"formula": "Cr2GeC", "space_group": "P6_3/mmc", "property": "relaxed structure and ground state", "method": {"name": "r²SCAN0", "program": "dft", "in_general": "The crystal is relaxed with density functional theory in a plane-wave PAW code, using r²SCAN0, a hybrid of r²SCAN with a quarter of exact exchange, with spin. DFT starts from a learned potential's guess (PET-MAD or PET-OMat) where that lies near the starting structure, and from the starting structure too where the guess goes far. A few collinear magnetic orders are tried wherever a moment survives, and the relaxation keeps the starting symmetry unless such an order lowers it. All this is at 0 K, for perfectly ordered crystals, without zero-point energy, spin–orbit coupling, a Hubbard U or long-range dispersion forces. Here r²SCAN relaxes each crystal first and searches its magnetic orders. r²SCAN0 then relaxes it again on a coarser k-mesh, and its energy is corrected to the usual mesh by the change that r²SCAN shows between the two. In HSE06, where we tested it, that leaves an error of about 2 meV per atom in an insulator, and up to 20 in a metal. Where both functionals give a crystal no moments and a gap of over 0.15 eV, and r²SCAN shows that the coarser mesh displaces its structure, that is corrected in the same way.", "caveats": ["In a magnetic alloy or element, r²SCAN0 has several states of the d orbitals, and one of lower symmetry may lie below this one. In our tests in HSE06 one did in four of eight such metals, by 0.04 to 0.21 eV per atom. Opposed spins can themselves lower the symmetry and reach such a state, so the difference between the two orders may be off by as much."]}, "notes": ["In a magnetic alloy or element, r²SCAN0 has several states of the d orbitals, and one of lower symmetry may lie below this one. In our tests in HSE06 one did in four of eight such metals, by 0.04 to 0.21 eV per atom. Opposed spins can themselves lower the symmetry and reach such a state, so the difference between the two orders may be off by as much.", "r²SCAN0 began from r²SCAN's result, and ran on a coarser k-mesh. Its energy is corrected to the usual mesh by the change that r²SCAN shows between the two, which in a metal leaves it uncertain by 5 to 20 meV per atom."], "structure": {"cell": {"a": 3.026, "c": 12.525}, "sites": [["Cr", "4f", "1/3", "2/3", 0.5857], ["Ge", "2c", "1/3", "2/3", 0.25], ["C", "2a", 0, 0, 0]], "relaxed_in": "r²SCAN0", "starting_structure": "a calculated one from the Materials Project", "before_relaxation": {"space_group": "P6_3/mmc", "cell": {"a": 2.982, "c": 12.217}, "sites": [["Cr", "4f", "1/3", "2/3", 0.5888], ["Ge", "2c", "1/3", "2/3", 0.25], ["C", "2a", 0, 0, 0]]}}, "values": {"volume_Å3_per_atom": 12.41, "density_g_per_cm3": 6.31, "formation_energy_eV_per_atom": 0.077, "band_gap_eV": 0.0, "magnetic_order": "antiferromagnetic", "net_spin_moment_μB_per_formula_unit": 0.0, "largest_atomic_spin_moment_μB": 2.51}, "notes_on_the_results": {"notes": ["Relaxed Cr₂GeC: space group P6_3/mmc, 8 atoms in the primitive cell, 12.41 Å³ per atom, 6.31 g/cm³", "Neighbours: Cr has 3 C at 2.05 Å, 3 Ge at 2.70 Å and 9 Cr (3 at 2.77 and 6 at 3.03 Å). Ge has 6 Cr at 2.70 Å and 6 Ge at 3.03 Å [anticuboctahedron]. C has 6 Cr at 2.05 Å [CCr₆ octahedron, angles 85 to 95°].", "Formation energy: 0.077 eV per atom, from antiferromagnetic bcc Cr (space group Im-3m), Ge (space group Fd-3m) and graphite (space group P6_3/mmc).", "Magnetism: antiferromagnetic, with no net moment. Spins are opposed in all of the Cr–Cr pairs at 2.77 Å and in none at 3.03 Å. The spins form (001) layers 2.1 to 4.1 Å apart, two up and two down. The moments within atomic spheres, whose radii are about 0.4 of each atom's shortest bond and so grow with it, are Cr ±2.49, Ge ±0.11 μB. r²SCAN searched the magnetic orders from 21 collinear starts, and its best with opposed spins was then relaxed in r²SCAN0, as were parallel spins. In r²SCAN0 it lies 54 meV per Cr below them, give or take 40 on these k-meshes. In r²SCAN itself, the best order with opposed spins lies 52 meV per Cr below parallel spins.", "r²SCAN had relaxed the crystal to 11.92 Å³ per atom.", "Band gap (r²SCAN0): none, so it is a metal."]}, "run_times": {"this_calculation": ["r²SCAN single point, 23 runs (8 atoms): from 6 s (128 k-points, spin-polarised) to 37 s (432 k-points, spin-polarised, light settings) on 4 vCPUs (Intel Xeon), summing to 6.5 min.", "r²SCAN single point, 8 runs (16 atoms, spin-polarised): from 6 s (216 k-points, light settings) to 58 s (462 k-points) on 16 vCPUs, summing to 2.3 min.", "r²SCAN relaxation, 10 runs (spin-polarised): from 9 s (8 atoms, 676 k-points, 7 steps) to 60 s (16 atoms, 192 k-points, 5 steps) on 16 vCPUs, summing to 4.8 min.", "r²SCAN relaxation (8 atoms, 588 k-points, spin-polarised, 9 steps): 3.3 min on 16 vCPUs (Intel Xeon).", "r²SCAN0 single point, 6 runs (8 atoms, 243 k-points, spin-polarised): 1.9 to 6.8 min each on 16 vCPUs (AMD EPYC), summing to 20 min.", "r²SCAN0 relaxation, 2 runs (8 atoms, 243 k-points, spin-polarised): 6.3 min (7 steps) and 6.9 min (5 steps) on 16 vCPUs (AMD EPYC).", "Together these used 12 vCPU-hours."]}}